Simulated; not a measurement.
{"material": "amorphous SiO₂/largely crystalline HfO₂ with an oxide layer of 50% Ag and 50% Ge", "family": "dipole layers between amorphous silica and largely crystalline hafnia", "design": {"dopant": "Ag", "codopant": "Ge", "share": 50}, "added_cations_1e14_per_cm2": {"Ag": 3.63, "Ge": 3.63}, "method": "Learned potentials made this structure. NEP89 quenched the two films, and PET-MAD relaxed them, and then, with every mass set to 25 u, melted the middle of the stack at 5000 K, held it at 3200 K for 4.5 ps, cooled it to 1400 K in 9 ps and then to 100 K, and relaxed it. r²SCAN at 500 eV (PAW, Γ point, dipole correction) then relaxed it for up to 12 steps, towards 0.12 eV/Å. Atoms tagged 0 stayed where the potentials put them, and those tagged 2 moved as one body. The undoped stacks' and crystalline oxides' values were calculated beforehand in the DFT code, with the same PAW files. A threshold shift is the vacuum step of a blank, which is the same stack with a layer of HfO₂, less this stack's.", "check_against_measurements": "This method missed its check: for six elements, differences between mean shifts were 0.32 V off, where 0.25 was allowed and predicting no change gives 0.44. That supports a large change's direction, and not its size. The other quantities are unchecked. No measured shift was compared for Ag. No measured shift was compared for Ge.", "limits": "There is no silicon channel, gate metal or fixed charge, and the layer was put at the interface by hand. The potentials have no explicit long-range electrostatics. PET-MAD's energies favour large dipoles more than r²SCAN's do, so it probably exaggerates differences between layers. The slab's free faces can set its gap. The melt's height is fixed by an assumed volume for each oxide, which the added thickness mostly repeats.", "note": "This is one small glass. Its step scatters from glass to glass by 0.6 to 1.2 V, depending on the layer, so only the mean of many is a prediction. A state's shares are as the DFT code divides it among the atoms, and another division would give other shares.", "zero_of_the_shifts": "The blank only adds HfO₂ to HfO₂, which should shift nothing, yet its vacuum step lies 0.26 ± 0.05 V from that of the stack with no layer, for an unknown cause. So the zero of these shifts is unsure by about that much, and those from the blank were mostly more negative than the measured ones.", "threshold_shift_of_all_cells_V": {"mean": -0.768, "standard_error": 0.079, "cells": 123, "mean_from_the_stack_with_no_layer": -0.512}, "r2SCAN": {"vacuum_step_hafnia_less_silica_eV": -2.593, "slab_gap_eV": 1.714, "highest_filled_state_shares": {"O": 0.47, "Si": 0.03, "Hf": 0.0, "Ge": 0.0, "Ag": 0.5}, "lowest_empty_state_shares": {"O": 0.56, "Si": 0.01, "Hf": 0.2, "Ge": 0.21, "Ag": 0.03}, "threshold_shift_V": 1.224, "largest_force_left_eV_per_angstrom": 0.066, "dopants": {"Ag": {"effective_coordination_number": 3.71, "oxygen_bond_angstrom": 2.376, "share_of_its_oxygens_on_Si": 0.82, "share_of_its_oxygens_on_Hf": 0.45}, "Ge": {"effective_coordination_number": 3.94, "oxygen_bond_angstrom": 1.753, "share_of_its_oxygens_on_Si": 0.33, "share_of_its_oxygens_on_Hf": 0.6}}, "Si_O_Si_bridges": 40, "oxygens_on_one_Si": 16, "O_O_bonds": 0}, "structure_from_the_learned_potentials": {"cell_angstrom": [10.5, 10.5, 29.0], "elements": "O O Si O O O O Si Si O O Si O O O Si O O Si Si Si O O Si O O O Si O O Si Si O O O O O Si Si O O O Si Si O O Si O O Si O O O O O O O O O Si O Si Si O O O O Si Si O O Si Hf O O O Hf Hf O O O Hf O Hf O Hf Hf O O Hf Hf O O O O Hf O O O O Hf Hf O Hf Hf O O O O O O O O O Hf Hf Hf Hf O O O O O Hf O O Hf O O O O Hf O O O Hf Hf O O O Hf O O O Ge Ge O Ag Ge O O Ag O O O Ge O Ag O Ag O O", "tags": "100010111010110001101101111100110011101101010001000101011110010100001000112212121111212222222122211212122112112211121222122111111112122211221221111111111111111111", "positions_angstrom": [[10.272, 3.205, 9.887], [0.514, 7.755, 8.111], [7.578, 5.099, 6.15], [5.448, 2.96, 7.504], [8.739, 1.532, 11.174], [6.96, 9.418, 5.932], [8.934, 0.201, 15.002], [7.422, 2.468, 11.153], [3.467, 0.053, 9.574], [1.35, 4.02, 5.565], [1.464, 9.827, 16.072], [0.034, 3.964, 6.55], [0.735, 0.884, 10.792], [2.805, 9.896, 13.824], [3.249, 5.728, 5.795], [6.077, 6.374, 8.403], [7.47, 6.648, 5.576], [9.73, 5.902, 9.693], [9.987, 1.567, 10.13], [3.808, 7.034, 6.56], [4.164, 4.048, 11.539], [5.214, 5.207, 12.076], [5.039, 7.69, 5.731], [7.473, 8.682, 11.974], [3.697, 7.13, 11.249], [7.338, 9.459, 10.556], [4.31, 2.928, 12.676], [5.272, 6.66, 11.362], [6.71, 7.757, 7.836], [0.316, 5.029, 7.741], [6.323, 10.492, 9.798], [2.291, 8.951, 14.984], [4.504, 6.445, 7.934], [2.979, 3.756, 7.636], [7.083, 3.039, 12.597], [3.164, 0.136, 11.137], [9.507, 4.857, 11.925], [4.164, 3.02, 8.461], [9.309, 4.437, 10.352], [8.854, 7.83, 12.051], [4.05, 3.232, 5.313], [1.931, 6.141, 9.576], [5.555, 2.891, 5.897], [7.368, 10.444, 14.658], [9.461, 0.794, 8.744], [3.743, 1.508, 8.869], [9.966, 0.881, 7.214], [4.899, 9.732, 9.651], [0.534, 10.145, 6.901], [2.902, 4.169, 6.045], [2.411, 9.718, 8.641], [6.083, 6.399, 9.993], [6.595, 4.036, 5.385], [6.266, 1.433, 10.596], [0.008, 2.388, 6.937], [7.291, 9.783, 13.156], [6.143, 7.734, 12.192], [1.031, 6.928, 11.908], [2.666, 4.751, 11.677], [0.559, 6.25, 8.752], [9.084, 4.483, 5.984], [3.906, 6.78, 16.422], [1.488, 8.949, 7.555], [4.408, 3.762, 9.936], [8.576, 0.774, 6.404], [6.12, 1.372, 5.722], [6.996, 5.216, 7.685], [7.029, 0.372, 6.658], [2.316, 6.245, 11.141], [2.605, 8.134, 6.669], [6.599, 0.377, 8.283], [6.583, 7.89, 6.212], [1.797, 1.877, 18.082], [3.319, 0.591, 17.839], [6.325, 5.451, 23.679], [1.406, 0.203, 21.873], [4.335, 3.772, 19.62], [2.517, 8.95, 22.155], [6.51, 1.312, 14.697], [9.182, 3.701, 21.675], [8.457, 9.983, 17.801], [1.496, 5.274, 18.345], [6.505, 4.474, 15.561], [9.27, 3.982, 19.463], [3.882, 1.953, 23.644], [10.034, 10.008, 16.458], [10.43, 0.2, 23.26], [3.936, 0.204, 21.679], [9.131, 1.953, 23.635], [2.52, 1.953, 22.164], [7.767, 5.45, 22.151], [9.13, 5.456, 23.631], [6.326, 8.946, 23.68], [2.74, 1.961, 19.963], [1.074, 1.951, 23.687], [5.181, 0.197, 23.264], [3.933, 3.7, 21.68], [10.435, 5.797, 19.418], [8.441, 4.261, 17.757], [6.652, 3.698, 21.872], [8.994, 7.23, 19.553], [5.18, 7.198, 23.258], [8.166, 1.985, 19.737], [5.18, 3.699, 23.265], [7.768, 1.95, 22.157], [7.998, 5.446, 20.112], [0.626, 3.461, 18.811], [1.403, 3.701, 21.874], [0.746, 5.741, 16.584], [7.718, 7.078, 17.971], [9.18, 7.2, 21.668], [6.653, 0.199, 21.87], [5.19, 8.697, 18.94], [3.486, 5.391, 15.635], [5.916, 3.142, 14.174], [10.428, 3.701, 23.263], [4.191, 0.068, 19.504], [2.517, 5.452, 22.158], [1.072, 5.453, 23.681], [9.184, 0.204, 21.672], [10.41, 8.686, 19.429], [3.931, 7.198, 21.674], [6.325, 1.947, 23.684], [9.42, 10.314, 19.559], [5.266, 5.54, 19.22], [9.677, 6.153, 14.18], [6.738, 8.839, 17.604], [5.947, 3.351, 18.167], [2.778, 5.4, 20.035], [5.469, 6.877, 16.814], [3.565, 8.14, 15.642], [10.428, 7.2, 23.255], [7.886, 8.966, 20.054], [1.399, 7.201, 21.863], [3.883, 8.949, 23.63], [7.767, 8.95, 22.15], [6.71, 5.184, 17.393], [5.299, 1.922, 20.103], [6.651, 7.2, 21.862], [1.074, 8.948, 23.68], [4.024, 7.2, 19.582], [9.132, 8.951, 23.625], [3.881, 5.453, 23.635], [1.31, 7.743, 14.482], [3.148, 3.702, 16.075], [6.586, 1.877, 18.887], [6.658, 9.411, 15.714], [4.233, 0.373, 15.598], [0.119, 6.882, 15.444], [9.712, 8.082, 16.304], [6.065, 0.349, 18.262], [1.28, 9.463, 11.895], [2.955, 8.961, 20.059], [0.156, 0.733, 18.154], [1.696, 2.76, 16.216], [9.888, 6.457, 12.475], [4.331, 2.696, 15.411], [2.221, 1.948, 12.053], [3.007, 6.773, 17.83], [4.708, 10.025, 12.666], [3.153, 3.829, 17.931], [7.803, 3.792, 10.214]]}, "structure_after_r2SCAN": {"cell_angstrom": [10.5, 10.5, 29.0], "elements": "O O Si O O O O Si Si O O Si O O O Si O O Si Si Si O O Si O O O Si O O Si Si O O O O O Si Si O O O Si Si O O Si O O Si O O O O O O O O O Si O Si Si O O O O Si Si O O Si Hf O O O Hf Hf O O O Hf O Hf O Hf Hf O O Hf Hf O O O O Hf O O O O Hf Hf O Hf Hf O O O O O O O O O Hf Hf Hf Hf O O O O O Hf O O Hf O O O O Hf O O O Hf Hf O O O Hf O O O Ge Ge O Ag Ge O O Ag O O O Ge O Ag O Ag O O", "tags": "100010111010110001101101111100110011101101010001000101011110010100001000112212121111212222222122211212122112112211121222122111111112122211221221111111111111111111", "positions_angstrom": [[10.222, 3.2, 9.843], [0.514, 7.755, 8.111], [7.578, 5.099, 6.15], [5.448, 2.96, 7.504], [8.714, 1.544, 11.176], [6.96, 9.418, 5.932], [8.692, 0.144, 15.044], [7.385, 2.455, 11.156], [3.458, 0.054, 9.577], [1.35, 4.02, 5.565], [1.189, 9.799, 16.009], [0.034, 3.964, 6.55], [0.703, 0.901, 10.803], [2.646, 9.8, 13.811], [3.249, 5.728, 5.795], [6.077, 6.374, 8.403], [7.47, 6.648, 5.576], [9.714, 5.897, 9.682], [9.96, 1.57, 10.126], [3.808, 7.034, 6.56], [4.098, 4.026, 11.516], [5.162, 5.162, 12.076], [5.039, 7.69, 5.731], [7.402, 8.654, 11.955], [3.665, 7.1, 11.263], [7.298, 9.44, 10.549], [4.228, 2.893, 12.648], [5.235, 6.614, 11.357], [6.71, 7.757, 7.836], [0.316, 5.029, 7.741], [6.295, 10.484, 9.787], [2.056, 8.9, 14.964], [4.504, 6.445, 7.934], [2.979, 3.756, 7.636], [7.006, 2.987, 12.617], [3.132, 0.105, 11.128], [9.47, 4.83, 11.894], [4.164, 3.02, 8.461], [9.269, 4.426, 10.321], [8.808, 7.839, 12.035], [4.05, 3.232, 5.313], [1.919, 6.143, 9.584], [5.555, 2.891, 5.897], [7.145, 10.371, 14.643], [9.461, 0.794, 8.744], [3.743, 1.508, 8.869], [9.966, 0.881, 7.214], [4.882, 9.721, 9.625], [0.534, 10.145, 6.901], [2.902, 4.169, 6.045], [2.411, 9.718, 8.641], [6.061, 6.368, 9.995], [6.595, 4.036, 5.385], [6.238, 1.419, 10.593], [0.008, 2.388, 6.937], [7.153, 9.75, 13.136], [6.11, 7.671, 12.197], [0.98, 6.897, 11.914], [2.613, 4.732, 11.676], [0.559, 6.25, 8.752], [9.084, 4.483, 5.984], [3.595, 6.689, 16.409], [1.488, 8.949, 7.555], [4.386, 3.764, 9.929], [8.576, 0.774, 6.404], [6.12, 1.372, 5.722], [6.996, 5.216, 7.685], [7.029, 0.372, 6.658], [2.276, 6.232, 11.152], [2.605, 8.134, 6.669], [6.599, 0.377, 8.283], [6.583, 7.89, 6.212], [1.496, 1.743, 18.004], [3.035, 0.472, 17.796], [5.985, 5.309, 23.635], [1.066, 0.061, 21.829], [4.009, 3.634, 19.582], [2.177, 8.808, 22.111], [6.289, 1.239, 14.692], [8.842, 3.559, 21.63], [8.166, 9.813, 17.773], [1.188, 5.125, 18.292], [6.261, 4.432, 15.539], [8.966, 3.839, 19.413], [3.542, 1.811, 23.599], [9.773, 9.885, 16.452], [10.09, 0.058, 23.216], [3.596, 0.062, 21.635], [8.791, 1.81, 23.59], [2.18, 1.811, 22.12], [7.426, 5.308, 22.107], [8.789, 5.314, 23.586], [5.986, 8.804, 23.635], [2.403, 1.84, 19.913], [0.733, 1.809, 23.643], [4.841, 0.055, 23.22], [3.593, 3.558, 21.636], [10.117, 5.653, 19.356], [8.141, 4.109, 17.723], [6.312, 3.556, 21.828], [8.686, 7.089, 19.506], [4.84, 7.056, 23.213], [7.824, 1.86, 19.702], [4.84, 3.557, 23.221], [7.428, 1.808, 22.112], [7.678, 5.309, 20.066], [0.312, 3.314, 18.748], [1.063, 3.559, 21.829], [0.471, 5.596, 16.534], [7.432, 6.951, 17.913], [8.84, 7.058, 21.624], [6.313, 0.057, 21.825], [4.877, 8.571, 18.919], [3.186, 5.312, 15.606], [5.756, 3.076, 14.123], [10.088, 3.559, 23.218], [3.874, -0.076, 19.452], [2.176, 5.31, 22.113], [0.732, 5.311, 23.637], [8.844, 0.062, 21.628], [10.092, 8.555, 19.432], [3.591, 7.056, 21.629], [5.985, 1.805, 23.639], [9.092, 10.171, 19.522], [4.942, 5.405, 19.24], [9.485, 6.108, 14.116], [6.427, 8.706, 17.55], [5.628, 3.235, 18.138], [2.443, 5.264, 20.0], [5.152, 6.766, 16.837], [3.288, 8.093, 15.709], [10.088, 7.058, 23.21], [7.557, 8.813, 20.018], [1.059, 7.059, 21.818], [3.543, 8.806, 23.585], [7.426, 8.807, 22.105], [6.423, 5.07, 17.369], [4.976, 1.781, 20.062], [6.31, 7.058, 21.818], [0.734, 8.805, 23.635], [3.714, 7.068, 19.538], [8.792, 8.809, 23.58], [3.541, 5.311, 23.59], [1.093, 7.669, 14.49], [2.884, 3.604, 16.009], [6.258, 1.75, 18.834], [6.419, 9.314, 15.67], [4.019, 0.331, 15.505], [-0.104, 6.788, 15.415], [9.492, 7.956, 16.324], [5.767, 0.214, 18.214], [1.226, 9.42, 11.762], [2.633, 8.826, 20.022], [-0.142, 0.594, 18.156], [1.443, 2.637, 16.152], [9.816, 6.441, 12.429], [4.114, 2.651, 15.358], [2.125, 1.891, 12.19], [2.685, 6.645, 17.811], [4.619, 10.019, 12.661], [2.86, 3.705, 17.881], [7.752, 3.789, 10.227]]}, "run_times": ["melt and quench of 2 cells with the learned potential PET-MAD, 64 runs (162 atoms): 2,078 to 6,622 s each on 4 vCPUs (AMD EPYC, Intel Xeon).", "r²SCAN relaxation, 127 runs (162 atoms): 109 to 910 s each on 16 vCPUs (AMD EPYC, Intel Xeon).", "HSE06 single point, 3 runs (162 atoms): 580 to 706 s each on 16 vCPUs (AMD EPYC)."]}